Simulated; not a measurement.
{"formula": "Na3Ni3AsO8", "space_group": "P-1", "property": "Bader charges", "method": {"name": "r²SCAN+U (U = 2.4 eV on Ni), with Bader's analysis of the density", "program": "our DFT code", "known_error": "In our tests on over 100 crystals, our DFT code's and VASP's mean charges of an element differed by 0.01 e in the median, and by about 0.3 e at most, in perchlorates, where our DFT code's match a calculation with all the electrons."}, "notes": ["Sites are numbered by element in the order of the structure's list, and are given only where an element's atoms differ by 0.05 e or more.", "A Bader charge is not an oxidation state: in a salt it's usually smaller, and in an alloy it also counts how the atoms share the space.", "Our own script averages the atoms' charges, and gives any maximum of the density on a bond between two like atoms of a non-metal or metalloid to those atoms.", "The remaining notes are on the crystal's structure and ground state.", "In our tests on oxides of divalent Mn or Ni, the gap in r²SCAN with a U was mostly too narrow, by up to 1.8 eV.", "r²SCAN+U can choose the wrong magnetic order, or give one to a crystal that really has none."], "caution": "The crystal's structure or ground state is in some doubt; see the notes after the results.", "structure": {"cell": {"a": 5.832, "b": 5.864, "c": 6.342, "alpha": 91.05, "beta": 116.71, "gamma": 119.54}, "sites": [["Na", "1a", 0, 0, 0], ["Na", "1c", 0, 0.5, 0], ["Na", "1d", 0.5, 0, 0], ["Ni", "1b", 0, 0, 0.5], ["Ni", "1g", 0, 0.5, 0.5], ["Ni", "1h", 0.5, 0.5, 0.5], ["As", "1f", 0.5, 0, 0.5], ["O", "2i", 0.0289, 0.2606, 0.3203], ["O", "2i", 0.0675, 0.8031, 0.3083], ["O", "2i", 0.4489, 0.7482, 0.6811], ["O", "2i", 0.4903, 0.2196, 0.6972]], "relaxed_in": "r²SCAN+U (U = 2.4 eV on Ni)", "starting_structure": "a calculated one from the Alexandria database"}, "values": {"mean_charges_e": {"Na": 0.87, "Ni": 1.39, "As": 2.77, "O": -1.2}, "charges_of_unlike_sites_e": {"Ni1": 1.44, "Ni2": 1.43, "Ni3": 1.31, "O1": -1.13, "O2": -1.2, "O3": -1.2, "O4": -1.26}, "mean_basin_volumes_Å3": {"Na": 7.9, "Ni": 8.3, "As": 6.0, "O": 13.1}}, "ground_state": {"method": "r²SCAN+U", "program": "our DFT code", "energy_above_hull_meV_per_atom": 54, "magnetic_order": "ferromagnetic", "kind_of_order_is_decided_in_this_method": false}, "notes_on_the_results": {"notes": ["The remaining notes are on the crystal's structure and ground state.", "The crystal's relaxation began in space group C2/m with 15 atoms in the primitive cell, and didn't keep that symmetry.", "The magnetic order is undecided, since an order that lay near or below parallel spins in rougher runs has no final run on this structure."]}, "run_times": {"this_property": ["Our DFT code, r²SCAN+U single point with Bader charges (30 atoms, 288 k-points, spin-polarised): 13 min on 16 vCPUs (Intel Xeon)."]}}